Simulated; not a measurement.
{"material": "amorphous Sb₄₀Ge₈Se₅₂", "nominal_atomic_percent": {"Ge": 8.0, "Sb": 40.0, "Se": 52.0}, "how_its_cells_were_made": "A learned potential (a NEP) cooled 6 melts of about 100 atoms (starting temperature 1200 K) at 0.7 K/ps, under 0.3 GPa, and another, PET-MAD, annealed them. VASP, in r²SCAN+rVV10 without spin, then relaxed each glass's atoms and volume at 0 K. The melts were cooled under a load, which was chosen to bring six trial glasses near their measured densities. So fast a quench leaves more disorder than a real glass has, and the composition may really crystallise or unmix.", "cell": "Number 1 of 6. One cell's values scatter about the glass's.", "atoms_in_the_cell": {"Ge": 8, "Sb": 40, "Se": 52}, "structure": {"method": "A learned potential's quench, last relaxed in r²SCAN+rVV10 by our DFT code.", "cubic_cell_side_angstrom": 14.666, "positions_angstrom": {"Ge": [[9.18, 13.93, 5.08], [2.03, 3.26, 6.17], [11.82, 11.61, 3.42], [6.94, 9.93, 13.31], [0.45, 12.71, 9.88], [10.16, 10.82, 6.49], [9.38, 4.16, 7.56], [10.37, 1.83, 14.0]], "Sb": [[2.54, 9.37, 6.19], [13.01, 3.18, 1.24], [6.51, 11.62, 10.03], [1.2, 9.88, 2.94], [12.4, 3.26, 4.95], [8.38, 9.14, 11.17], [11.94, 7.56, 13.53], [5.65, 13.27, 14.53], [9.55, 2.98, 5.16], [11.32, 0.67, 10.23], [10.18, 12.6, 10.29], [3.64, 13.26, 2.98], [8.09, 14.14, 13.26], [6.33, 6.19, 11.85], [0.34, 5.9, 3.82], [6.74, 2.95, 1.07], [2.22, 5.08, 10.12], [8.49, 4.8, 2.62], [3.35, 4.62, 2.6], [10.39, 7.19, 5.37], [13.53, 0.33, 12.0], [1.25, 9.17, 12.81], [13.04, 9.74, 0.47], [6.36, 1.51, 12.17], [0.16, 14.12, 4.05], [1.79, 1.26, 8.95], [13.33, 4.6, 11.84], [5.38, 13.74, 5.38], [2.79, 10.04, 9.88], [6.06, 5.05, 9.14], [5.68, 3.64, 5.42], [11.31, 6.7, 9.1], [4.32, 12.04, 8.24], [6.91, 8.64, 1.83], [5.32, 9.92, 6.53], [12.57, 8.24, 6.99], [4.93, 11.44, 12.43], [13.39, 8.95, 11.4], [1.02, 11.73, 13.82], [3.59, 4.06, 13.53]], "Se": [[5.13, 5.21, 0.71], [2.97, 8.16, 3.88], [11.46, 9.42, 2.56], [1.69, 0.29, 2.2], [0.49, 3.37, 7.96], [5.93, 8.38, 10.36], [1.79, 3.78, 0.72], [7.28, 0.33, 4.12], [7.79, 3.1, 8.97], [13.93, 5.92, 13.97], [8.15, 10.59, 0.64], [8.87, 6.52, 7.49], [8.8, 0.86, 0.85], [10.78, 4.01, 0.16], [8.9, 6.63, 11.89], [5.67, 11.35, 4.34], [8.56, 12.52, 6.91], [8.84, 6.95, 1.25], [10.57, 0.82, 6.28], [12.17, 1.48, 3.03], [7.46, 3.6, 13.33], [4.42, 0.82, 13.81], [0.93, 3.27, 11.61], [3.03, 6.3, 12.34], [2.9, 7.86, 8.35], [5.52, 8.3, 14.35], [11.59, 4.16, 8.48], [2.94, 1.12, 6.55], [10.77, 9.79, 8.47], [9.02, 9.33, 5.02], [12.27, 11.66, 5.73], [9.8, 12.81, 3.08], [13.66, 12.57, 2.26], [9.8, 2.12, 11.71], [0.92, 3.24, 4.05], [4.51, 2.42, 3.45], [10.18, 11.44, 12.54], [0.53, 10.69, 8.67], [12.51, 5.16, 3.04], [6.51, 5.75, 4.13], [3.59, 5.04, 6.23], [7.8, 13.88, 10.25], [14.33, 6.13, 6.21], [2.05, 12.41, 4.87], [13.96, 6.62, 10.18], [2.46, 13.25, 10.89], [0.23, 8.1, 1.29], [14.34, 14.45, 8.45], [12.32, 0.45, 14.32], [4.19, 3.35, 9.93], [2.73, 10.97, 1.08], [13.38, 12.39, 11.53]]}}, "density": {"method": "The volume that VASP's r²SCAN+rVV10 gave after the learned potential's quench.", "known_error": "It was about 4% under the measured density in 32 chalcogenide glasses and films.", "g_per_cm3": 5.03}, "thermal_conductivity": {"method": "Calculated by the harmonic theory of Allen and Feldman, in r²SCAN+rVV10 without spin, by our plane-wave PAW DFT code. That relaxed the cell's atoms again at its volume, to 0.003 eV/Å, and found its force constants by perturbation theory, at 300 eV and Γ. They were interpolated to 4×4×4 wavevectors, with the long-ranged forces of the Born charges. A mode's diffusivity sums its couplings to the others by the heat flux, and we gave that sum's delta function a Gaussian's standard deviation of 0.34 meV, which is four spacings of the lower half of the modes. The modes have Bose–Einstein statistics, and the structure is frozen at every temperature. Anharmonicity, the long free paths of sound waves, any electrons' heat and a film's interfaces are left out.", "known_error": "It usually reads low, and it failed its check on changes. For about 35 chalcogenide glasses and films at room temperature, it gave a median of about 0.75 of the measured value, and 0.6 to 1.15 for eight in ten. Most bulk selenides read about 0.7, as did Ge₂Sb₂Te₅, the best-measured film, while one laboratory's films and two Te-rich glasses mostly read high. It followed the changes among bulk Ge–Ga–Se glasses, but among like tellurides it did worse than assuming none. Other temperatures are unchecked, and many such glasses soften or crystallise below 600 K.", "at_300_k_w_per_m_k": 0.138, "along_x_y_and_z_at_300_k_w_per_m_k": [0.134, 0.141, 0.14], "by_temperature_w_per_m_k": {"100 K": 0.127, "150 K": 0.134, "200 K": 0.136, "250 K": 0.138, "300 K": 0.138, "400 K": 0.139, "500 K": 0.139, "600 K": 0.14}}, "dielectric_response": {"method": "Perturbation theory in r²SCAN+rVV10 by our DFT code, on one shifted k-point, with the ions' part from the harmonic modes at Γ. One soft mode can dominate that part in a cell.", "known_error": "These weren't checked against measurements, and defect levels in a quenched cell's gap can inflate them. In 99 chalcogenide cells the electronic constant was a median 6% above that of a method in VASP, and the static one 9%. In this cell, the program warned that the k-points may be too few for this response.", "electronic_dielectric_constant": 11.0, "static_dielectric_constant": 25.0, "mean_born_charges_e": {"Ge": 2.43, "Sb": 1.98, "Se": -1.9}}, "run_times": ["r²SCAN+rVV10 relaxation, perturbation theory with a field and Allen–Feldman sums in our DFT code (100 atoms): 1,148 s on 16 vCPUs (AMD EPYC)."]}